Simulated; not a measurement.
{"formula": "Ca2ZnOsO6", "space_group": "P2_1/c", "property": "orbital make-up of the electronic states", "method": {"name": "r²SCAN, with Löwdin's projections of the states", "program": "our DFT code", "known_error": "In our tests on 61 crystals, our DFT code and VASP agreed within 0.05 eV on a centre and 1 point on a share nine times in ten, but another choice of orbitals often changes a share by 10 to 60% of itself, and typically moves a centre by 0.1 eV, or by 0.3 for an early metal's d and 0.7 for a metal's p."}, "notes": ["Our DFT code projects the states on free atoms' orbitals, made orthogonal by Löwdin's method, and our own script averages over energy, so counts and shares are approximate.", "A shell's centre is the mean energy of the middle 80% of its filled states, over all its element's atoms, and its marks are the means around their 10% and 90% points. Its count includes its share of the bonds, so a formally empty shell has one too.", "What a shell has below the lowest energy that is counted, as in the 2s bands of N, O and F, is left out, so its count can be short.", "In our tests against measurement (in arXiv:1505.05245 and arXiv:2007.11150), r²SCAN put the d states of Zn and Cd 1.6 to 3.2 eV too high.", "Energies are from the Fermi level, and states are counted down to −12 eV, or −17 for Zn 3d. A shell may have gaps between its marks, so its centre is a mean and needn't be a level. Weight in a distant band can pull a mark far out, and the centre too.", "Densities of states are of both spins, and are converged to about 5%, except beside narrow peaks and in dips. Those at the Fermi level are averaged over about 0.1 eV, so beside a steep edge they take in its tail.", "The rest of the states lies in shells that aren't named, such as most elements' outer s, or in no orbital, as between the atoms. Most metals' empty p shells aren't projected on, so their neighbours' counts and shares take in part of that weight.", "The empty d shell of Ca is projected on for the shares, and not for the counts.", "The d shell of Ca is wide enough to take in part of the neighbours' states, so its weight at the Fermi level can be too high.", "These states are calculated without spin–orbit coupling, which would split Os 5d.", "The remaining notes are on the crystal's structure and ground state.", "Without a U, r²SCAN can turn an insulating oxide or halide with moments into a metal.", "The magnetic orders were compared without spin–orbit coupling, which is strong on Os, and can change which is lowest.", "r²SCAN can give a metal moments that are too large, or that the real one lacks, and can choose the wrong order."], "structure": {"cell": {"a": 5.389, "b": 5.583, "c": 9.325, "beta": 124.73}, "sites": [["Ca", "4e", 0.2315, 0.059, 0.747], ["Zn", "2a", 0, 0, 0], ["Os", "2d", 0.5, 0, 0.5], ["O", "4e", 0.16, 0.1933, 0.4514], ["O", "4e", 0.2652, 0.7158, 0.449], ["O", "4e", 0.3545, 0.0293, 0.2595]], "relaxed_in": "r²SCAN", "starting_structure": "a calculated one from the Alexandria database"}, "values": {"filled_shells": {"Zn 3d": {"electrons_per_atom": 9.9, "centre_eV": -5.5, "lower_mark_eV": -6.7, "upper_mark_eV": -3.2}, "Os 5d": {"electrons_per_atom": 5.1, "centre_eV": -5.32, "lower_mark_eV": -7.3, "upper_mark_eV": -0.2}, "O 2p": {"electrons_per_atom": 5.1, "centre_eV": -3.65, "lower_mark_eV": -6.7, "upper_mark_eV": -1.7}}, "states_at_the_fermi_level_per_eV_per_atom": 0.3, "mean_states_per_eV_per_atom_in_ranges_from_the_fermi_level": {"−1.5 to 0 eV": 0.14, "−0.3 to 0 eV": 0.53, "0 to 0.3 eV": 0.22, "0 to 1.5 eV": 0.25}, "shares_at_the_fermi_level_percent": {"O 2p": 49, "Os 5d": 44, "Ca 3d": 3, "Zn 3d": 1, "the rest": 4}, "states_at_the_fermi_level_per_eV_per_atom_of_its_element": {"Ca 3d": 0.043, "Zn 3d": 0.022, "Os 5d": 1.34, "O 2p": 0.24}}, "ground_state": {"method": "r²SCAN", "program": "our DFT code", "energy_above_hull_meV_per_atom": 0, "magnetic_order": "ferromagnetic"}, "notes_on_the_results": {"notes": ["Within 1.5 eV of the Fermi level the density of states, per eV and atom and averaged over about 0.1 eV, is highest (0.54) at −0.10 eV. It stays above half of that from −0.38 to +0.03 eV. Unaveraged, it is under 0.002, as in a gap or a very light band, from about −1.42 to −0.52 eV.", "The remaining notes are on the crystal's structure and ground state.", "Spin–orbit coupling takes the ground state's density of states at the Fermi level from 0.30 to 0.17 per eV per atom."]}, "run_times": {"this_property": ["Our DFT code, r²SCAN single point with density of states, 2 runs (20 atoms, 245 k-points, 1,296-point k-mesh for the density of states, spin-polarised): 3.0 to 4.3 min each on 16 vCPUs (Intel Xeon).", "Of these, the runs added for the analysis of the shells (methods run: r²SCAN) used 69 vCPU-minutes.", "Of these, the runs added for the analysis of the Fermi level (methods run: r²SCAN) used 49 vCPU-minutes.", "A calculation may also rest on runs that weren't added for it."]}}